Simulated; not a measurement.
{"formula": "CaSc2O4", "space_group": "Fd-3m", "property": "point defect", "of": {"defect": "Co on Sc's site"}, "method": {"name": "r²SCAN supercell at one k-point, searched from several starting structures in PBEsol, relaxed in VASP, given its energies by single points in our DFT code, corrected for its size, and set against HSE06's band edges", "program": "VASP 6.6.1 for the supercells' structures, with our DFT code for their energies, our DFT code for the band edges and the permittivity, and pydefect 0.10.1 for the correction", "known_error": "Twenty-nine levels of Ti to Cu, nearly all in tetrahedral semiconductors, were 0.2 eV from measured ones on average, but both in gaps of over 3.5 eV were 0.8 too high; formation energies were 0.5 eV off for Schottky and Frenkel pairs, nearly all in halides, and a like calculation of neutral oxygen vacancies was 0.8 eV off. All those tests but the oxygen vacancies' had VASP's energies for the supercells, and not our DFT code's. The cells weren't relaxed again in our DFT code, which would usually change the energies only slightly. A capture's relaxation and emission peak are more sensitive to that."}, "notes": ["The remaining notes are on the crystal's structure and ground state.", "The gap in r²SCAN is typically 20 to 30% too narrow, by our tests."], "caution": "Some of these results are doubtful; see the notes after them.", "values": {"host_band_gap_eV": 5.57, "stable_charges": [2, 1, 0, -1, -2], "further_charges_may_be_stable": true, "transition_levels": [{"charges": "+2/+1", "above_valence_band_eV": 0.85, "below_conduction_band_eV": 4.72}, {"charges": "+1/0", "above_valence_band_eV": 1.89, "below_conduction_band_eV": 3.69}, {"charges": "0/-1", "above_valence_band_eV": 2.83, "below_conduction_band_eV": 2.74}, {"charges": "-1/-2", "above_valence_band_eV": 4.83, "below_conduction_band_eV": 0.74}], "formation_energy_with_fermi_level_at_valence_band_top_eV": {"+3": -0.94, "+2": -1.39, "+1": -0.55, "0": 1.34, "-1": 4.17, "-2": 9.0}, "formation_energy_with_fermi_level_in_mid_gap_eV": 1.34, "growth_for_these_energies": {"favours_the_defect": "most", "chemical_potentials_from_elements_at_0_K_eV": {"Co": -2.13, "Sc": -7.99}, "in_equilibrium_with": ["the phases into which the crystal would decompose, in its place", "solid CaO from the Materials Project", "solid Sc₂O₃ from the Materials Project", "solid Ca₃CoScO₆ from the Materials Project"]}, "unpaired_electrons": {"+2": 2, "+1": 1, "0": 0, "-1": 3, "-2": 2}, "capture_of_a_carrier": {"charge_before": 1, "captures": "electron", "zero_phonon_line_eV": 3.69, "relaxation_energy_eV": 0.78, "mean_phonon_energy_meV": 71, "huang_rhys_factor": 11.0, "classical_barrier_to_nonradiative_capture_eV": 2.7, "emission_peak_if_radiative_eV": 2.9, "emission_width_at_300_K_eV": 0.59}}, "structure": {"origin_choice": 2, "cell": {"a": 9.068}, "sites": [["Ca", "8a", 0.125, 0.125, 0.125], ["Sc", "16d", 0.5, 0.5, 0.5], ["O", "32e", 0.2662, 0.2662, 0.2662]], "relaxed_in": "r²SCAN", "starting_structure": "a calculated one from the Open Quantum Materials Database"}, "ground_state": {"method": "r²SCAN", "program": "our DFT code", "energy_above_hull_meV_per_atom": 25, "magnetic_order": "none"}, "notes_on_the_results": {"notes": ["Charges from +4 to −2 were calculated, in a supercell of 84 atoms whose images lie 11.1 Å apart. There, at one mean-value k-point, away from Γ, VASP relaxed 35 defect structures with PBEsol, and then, with r²SCAN, the best at each charge that the defect held. A relaxation stops, often at its first step in the second functional, once it is predicted to gain under 4 meV more in the first or 8 meV in the second, and that gain is counted. One that runs out of steps may have up to 50 meV left. The size correction (after Kumagai and Oba) uses a static permittivity of 16.3.", "Aligned by the mean electrostatic potential, HSE06's valence-band top lies 0.70 eV below r²SCAN's, and its conduction-band bottom 0.55 eV above r²SCAN's, whose gap is 4.32 eV with the supercell's settings. Unless it is said below, a deep level stays put while those edges move, so its depth changes by that edge's shift.", "The formation energies and levels are from single points in our DFT code with r²SCAN, at the same k-point, on the structures that VASP relaxed: the perfect cell's and the defect's at charges of +4, +3, +2, +1, 0, −1 and −2. The elements' energies are our DFT code's too, as the chemical potentials are. The structures, the spins, the orbitals that decide which states count and the relaxation that follows a capture are VASP's. So are r²SCAN's own gap and band edges above.", "At a charge of 0, it has 6 O at 1.99 Å, where Sc had 6 O at 2.13 Å. At a charge of −1, with three unpaired electrons and 91% of the atoms' spin on one Co, it has 6 O at 2.16 to 2.19 Å, where Sc had 6 O at 2.13 Å. At a charge of +1, with one unpaired electron and 96% of the atoms' spin on one Co, it has 6 O at 1.94 Å, where Sc had 6 O at 2.13 Å. At a charge of +2, with two unpaired electrons and 82% of the atoms' spin on one Co, it has 6 O at 1.88 to 1.91 Å, where Sc had 6 O at 2.13 Å. At a charge of −2, with two unpaired electrons and 91% of the atoms' spin on one Co, it has 6 O at 2.27 Å, where Sc had 6 O at 2.13 Å.", "These energies put the crystal 8 meV per atom above its competing phases of other formulas, which is within the functional's error, so it is taken as level with them, which narrows the chemical potentials' range or fixes them.", "At a charge of +1 the defect can capture an electron from the conduction-band bottom, which frees 3.69 eV. The atoms then move, by 0.9 amu^½ Å in mass-weighted distance, and give 0.78 eV to phonons, so the emission peaks at 2.90 eV. Of that relaxation, 0.39 eV is the correction for the cell's size, mostly for the ions' polarisation beyond it. The motion and its forces are only those within the cell. By the forces that set off that motion, the phonons' mean energy is 71 meV, and so the Huang–Rhys factor is 11. That makes the band 0.55 eV wide at half its height in the cold, and 0.59 eV at 300 K. The two states' parabolas cross 2.7 eV up, which is the classical barrier to capture without light. Any error in HSE06's gap passes into these energies. Stiff modes rule the phonons' mean energy, so the Huang–Rhys factor is a lower bound. This isn't the light of a transition within Co's own d or f shells, which wasn't calculated. In our tests in GaN, this method's emission peaks were 0.15 to 0.9 eV too low.", "Where Co has a partly filled d or f shell, its levels are less sure, since r²SCAN misplaces such a shell. At a charge of +4 a state with two unpaired electrons lay lowest in PBEsol, but had some of its charge in a band. So the one that was kept, with no unpaired electrons, may be an excited state, and that charge more stable than it seems.", "With the Fermi level at the valence-band top, the formation energy is 0.03 eV at a charge of +4. By these runs that charge is never stable, and in a larger cell the defect may not keep it.", "O₂ is taken as no richer than at 1000 K and 1 bar, and all else is at 0 K. With the Fermi level less than 0.70 eV above the valence-band top, or less than 1.40 eV below the conduction-band bottom, its energy is below zero, so it would form until it had pushed the Fermi level back.", "At a charge of +3, where it isn't stable, the last carriers may be the band's own, which only so small a cell holds near the defect. An electron that might trap itself beside it wasn't sought. Only the nearest neighbours are listed, so longer bonds may be left out. HSE06 often makes so wide a gap too narrow, by a few tenths of an eV or, in the widest, by over 2 eV, so levels may lie further from one edge or both than is given, and one just inside the true gap may be missed. The edges' error also passes into the formation energies of charged states, and of those with a shallow or localised carrier.", "The remaining notes are on the crystal's structure and ground state.", "The crystal lies 25 meV per atom above another structure of this formula, a measured one (COD 1528585) in space group Pnma."]}, "run_times": {"this_property": ["Our DFT code, r²SCAN single point (14 atoms, 4×4×4 k-mesh): 6 s on 4 vCPUs (Intel Xeon).", "Our DFT code, HSE06 single point with band energies (14 atoms, 3×3×3 k-mesh, bands at 1 k-point): 11 s on 16 vCPUs (Intel Xeon).", "Our DFT code, r²SCAN single point with band energies (14 atoms, 5×5×5 k-mesh, bands at 4 k-points): 6 s on 4 vCPUs (Intel Xeon).", "Our DFT code, r²SCAN DFPT Γ-point phonons, permittivity and Born charges with their ground state (14 atoms, 4×4×4 k-mesh, further k-points of its own for the field's response): 21 s on 16 vCPUs (AMD EPYC).", "pydefect, finite-size charge corrections, 41 runs: 1 to 4 s each on 4 vCPUs, summing to 1.7 min.", "Our DFT code, r²SCAN single point, 8 runs (84 atoms, 1 k-point): from 23 s to 3.7 min (spin-polarised, charged cell) on 4 vCPUs (Intel Xeon), summing to 10 min.", "Its runs, timed or not, include those on the perfect crystal, and any on an element, but not those behind its hull of competing phases."]}}